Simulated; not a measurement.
{"formula": "FeC2O4·2H2O", "space_group": "C2/c", "property": "lattice thermal conductivity", "of": {"temperature_K": 300}, "method": {"name": "the phonons' Boltzmann equation with three-phonon, four-phonon and isotope scattering but none by spins, and wave-like tunnelling between branches, on forces from r²SCAN+U+rVV10", "program": "The DFT code, phono3py 4.13 and FourPhonon 1.3, with our own scripts for the force constants", "known_error": "Our test against measurement left out runs that failed such a check."}, "notes": ["An element's sites are numbered in the order in which the structure lists them.", "Wavevectors q are in the reciprocal axes of the conventional cell.", "The remaining notes are on the crystal's structure and ground state.", "In our tests on oxides, the gap in r²SCAN with a U missed measured ones by 0.5 eV on average, and was about as often too wide as too narrow.", "r²SCAN+U+rVV10 can choose the wrong magnetic order, or give one to a crystal that really has none."], "caution": "Some of these results are doubtful; see the notes after them.", "structure": {"cell": {"a": 11.07, "b": 5.585, "c": 9.292, "beta": 124.43}, "sites": [["Fe", "4e", 0, 0.0603, 0.25], ["H", "8f", 0.1696, 0.157, 0.1433], ["H", "8f", 0.2287, 0.3835, 0.6499], ["C", "8f", 0.0517, 0.4384, 0.8512], ["O", "8f", 0.0891, 0.3617, 0.4262], ["O", "8f", 0.0901, 0.2381, 0.9247], ["O", "8f", 0.1844, 0.0583, 0.2395]], "relaxed_in": "r²SCAN+U+rVV10 (U = 2.5 eV on Fe)", "starting_structure": "a measured one from the Crystallography Open Database"}, "values": {"conductivity_W_per_m_K": null}, "ground_state": {"method": "r²SCAN+U+rVV10", "program": "dft", "energy_above_hull_meV_per_atom": 40, "magnetic_order": "antiferromagnetic"}, "notes_on_the_results": {"notes": ["Those differ slightly, which adds to the error of any difference between the runs, and can by itself fail a check.", "The conductivity isn't settled, since much of the heat would pass by tunnelling between modes, which this method overestimates in a crystal of weakly bound layers, chains or molecules.", "The solution itself came to 2.67 W/(m K), as a mean over directions. That and the figures below may be far off, and count as no values. The force constants were fitted to the forces in 36 randomly displaced supercells, with Born charges found by perturbation theory with PBEsol+U, on the crystal as relaxed in that, with a U of 3.5 eV on Fe.", "By direction, the solution came to 1.11 W/(m K) along a, 4.10 along b and 2.30 along c, and its principal values are 1.11, 2.80 and 4.10. The lowest lies 1° from a. The lowest isn't settled, since much of it is tunnelling between modes, which this method overestimates across weakly bound layers or chains. The middle principal value, 2.80, may be too high, since 28% of it is tunnelling between modes, which this method overestimates across weakly bound chains or molecules.", "The forces are those of the antiferromagnetic state that was calculated, at 0 K. Its spins or orbitals then have less symmetry than the crystal, so the fit averages the force constants over their domains, and misses the harmonic forces by 0.7%. Heat that the spins carry is left out, and so is their scattering of phonons. That scattering would lower the lattice's part, above all where the spins are disordered. In our test at 300 K, MnF₂, MnO and MnTe, and NiO and Fe₂O₃ with a U, came out at 0.7 to 1.4 times their measured conductivities, but Cr₂O₃ at 3.4 times.", "The heat capacity is 2.37 MJ/(m³ K). In displacements as large as classical thermal motion's, the cubic forces are 15% of the harmonic ones. The strongest bonds set that figure, which says little of a loosely held atom. Over all the modes, most of which carry little heat, the phonons' widths are on average 5.8% of their frequencies, and would be 2.6% without four-phonon scattering. Four-phonon collisions make 30% of the scattering of those that carry the heat.", "Half of the heat is carried by phonons below 74 cm⁻¹, and nine tenths below 176, in a spectrum that reaches 3537 and whose widest gap runs from 1744 to 3346. Half is carried by free paths of over 11 nm, in modes that hold 1.6% of the heat capacity. Half is carried by phonons that are faster than 2.9 km/s, and half by those that live longer than 2.5 ps. These medians follow whichever modes still carry the heat, so more scattering can raise them.", "By frequency, in steps of 50 cm⁻¹ from zero, the shares of the heat are 24, 51, 12, 5, 3 and 3%, with 2% above 300. By branch, counted from the lowest at each wavevector, the first 6 carry 11, 25, 19, 12, 6 and 5%, and the other 72 together 21%.", "These are the 8 modes with the largest shares of the heat on this mesh of 210 wavevectors, each with its number of equivalent wavevectors, its frequency, speed and lifetime, and their joint share: branch 2 at q = (1/3, 0, −1/5), ×2, 20 cm⁻¹, 2.9 km/s, 31 ps, 4.6%; branch 2 at q = (0, 1/7, 0), ×2, 21 cm⁻¹, 2.7 km/s, 23 ps, 2.2%; branch 2 at q = (0, 1/7, 1/5), ×4, 52 cm⁻¹, 4.1 km/s, 5.3 ps, 2.2%; branch 2 at q = (1/3, 1/7, 0), ×4, 52 cm⁻¹, 4.2 km/s, 4.9 ps, 2.1%; branch 3 at q = (1/3, 1/7, 0), ×4, 72 cm⁻¹, 6.1 km/s, 2.1 ps, 2.0%; branch 1 at q = (0, 0, 1/5), ×2, 16 cm⁻¹, 2.1 km/s, 30 ps, 1.8%; branch 3 at q = (1/3, 1/7, 1/5), ×4, 71 cm⁻¹, 5.2 km/s, 3.0 ps, 1.6%; branch 4 at q = (1/3, 1/7, −3/5), ×4, 82 cm⁻¹, 5.6 km/s, 2.7 ps, 1.5%. The modes nearest Γ also stand for the longer waves that the mesh misses, so their shares, and those of the lowest frequencies, depend on the mesh. The four-phonon rates are sampled at random, so the lifetime and share of a mode that is scattered mostly that way can be far off.", "It would be 47% higher without four-phonon scattering, the same with one isotope of each element, and the same by relaxation times. Tunnelling between modes gives 24% of it, or 0.63 W/(m K), which is left out of the shares of the heat above. Our own correction for the longest sound waves, which phono3py's mesh samples poorly, gives 10% of the conductivity. In grains of 100 nm, whose walls scatter every phonon, it is 2.39 W/(m K), or 90% as much. That includes 0.63 W/(m K) of tunnelling, which was calculated again with the walls' scattering added to the modes' widths. Of the heat in those grains, tunnelling aside, half is carried below 79 cm⁻¹ and nine tenths below 191, and the lowest three branches carry 51%. Tunnelling isn't calculated again for the mean values without four-phonon scattering and with one isotope of each element, but is held at 0.63 W/(m K).", "By the fitted force constants, the lowest optical mode at Γ is 68 cm⁻¹, moving the atoms mostly along b, with 42% of its kinetic energy on O (21% on O1 and 20% on O2), 41% on Fe and 16% on C; and the lowest mode of the waves that double the cell, at q = (0, 0, 1/2), is 44 cm⁻¹, moving the atoms mostly along b, with 48% of its kinetic energy on O (19% on O1 and 19% on O2), 37% on Fe and 14% on C. A mode can be low because its atoms are heavy, so these shares needn't show which atom is held most loosely.", "At 300 K its phonons are strongly damped. Heat then also shifts their frequencies, which is left out, and can change the value by a third or more. The widths and the four-phonon share may be too high, and the conductivity too low, since the crystal has stiff bonds, with phonons up to 3537 cm⁻¹, and where such bonds swing, as in a molecular ion, this method can overstate four-phonon scattering. Hydrogen's zero-point motion is large, and its effect on the force constants is left out. In our test, r²SCAN gave LiH 1.5 times its measured conductivity, and NaH 3 times a pressed pellet's.", "A separate calculation of its harmonic spectrum, by frozen waves, found no imaginary mode at its own wavevectors.", "The remaining notes are on the crystal's structure and ground state.", "Its volume ends 9% smaller and its cell's a ends 8% shorter than in the measured structure from which it began. The calculation leaves out thermal and zero-point expansion."]}, "run_times": {"this_property": ["Drawing of randomly displaced supercells: 7 s on 4 vCPUs (AMD EPYC).", "r²SCAN+U+rVV10 single point, 14 runs (spin-polarised): from 98 s (156 atoms, 4 k-points) to 13 min (260 atoms, 6 k-points) on 16 vCPUs (AMD EPYC), summing to 58 min.", "r²SCAN+U+rVV10 single point, 21 runs (spin-polarised): from 11 min (156 atoms, 4 k-points) to 97 min (260 atoms, 4 k-points) on 16 vCPUs (AMD EPYC), summing to 10 h.", "r²SCAN+U+rVV10 single point, 5 runs (spin-polarised): from 15 min (156 atoms, 4 k-points) to 34 min (260 atoms, 2 k-points) on 32 vCPUs (AMD EPYC), summing to 1.7 h.", "r²SCAN+U+rVV10 single point, with its SCF unconverged, 5 runs (spin-polarised): from 16 min (156 atoms, 4 k-points) to 36 min (208 atoms, 4 k-points) on 16 vCPUs (AMD EPYC), summing to 2.2 h.", "PBEsol+U single point, 2 runs (52 atoms, 20 k-points, spin-polarised): 14 s each on 16 vCPUs (AMD EPYC).", "PBEsol+U search for the lowest filling of the orbitals (52 atoms, 6 k-points, spin-polarised, light settings): 1.8 min on 4 vCPUs (AMD EPYC).", "PBEsol+U relaxation, 3 runs (52 atoms, spin-polarised): from 16 s (16 k-points, 2 steps) to 45 s (84 k-points, 2 steps) on 16 vCPUs (AMD EPYC), summing to 1.7 min.", "PBEsol+U single point with band energies, 2 runs (52 atoms, 84 k-points, spin-polarised): 45 s (bands at 29 k-points) and 67 s (bands at 107 k-points) on 16 vCPUs (AMD EPYC).", "PBEsol+U DFPT permittivity and Born charges with their ground state (52 atoms, 36 k-points, 144-point k-mesh for the field's response in a reduced basis, spin-polarised): 11 min on 32 vCPUs (AMD EPYC).", "phono3py and FourPhonon, phonon Boltzmann transport with three-phonon scattering and randomly sampled four-phonon processes, after a fit of force constants to given forces (26 atoms, 210 three-phonon q-points): 8.6 min on 16 vCPUs (AMD EPYC).", "Together these used 282 vCPU-hours."]}}